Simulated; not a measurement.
{"formula": "LiBaTaS4", "space_group": "P2_1/m", "property": "relaxed structure and formation energy", "method": {"name": "r²SCAN+rVV10", "program": "dft"}, "notes": ["A learned potential took the relaxation's first steps, and DFT finished it. No distortion of lower symmetry was looked for, except any that an order of spins or orbitals brings, so the crystal may be unstable against one.", "The values with spin–orbit coupling rest on a further run, with no atom moved. All the others leave it out.", "The hull is built from a list of measured and predicted phases of these elements, in the same method. Most of those were relaxed by a learned potential and then loosely by DFT, which in a few left the potential's cell as it was.", "In our tests the cohesive energies of 22 transition metals missed by 0.4 eV per atom on average, and a compound carries its elements' errors in proportion.", "A label such as S1 counts that element's sites, in the structure's order.", "The formation energy is relative to bcc Li, bcc Ba, bcc Ta and orthorhombic S₈.", "Our list of phases has no other structure of this formula, so none was compared.", "The gap in r²SCAN+rVV10 is typically 20 to 30% too narrow, by our tests."], "caution": "Some of these results are doubtful; see the notes after them.", "structure": {"cell": {"a": 6.462, "b": 6.882, "c": 8.377, "beta": 106}, "sites": [["Li", "2e", 0.3007, 0.25, -0.0159], ["Ba", "2e", 0.2575, 0.25, 0.4396], ["Ta", "2e", 0.7293, 0.25, 0.8235], ["S", "2e", 0.9576, 0.25, 0.0802], ["S", "2e", 0.8823, 0.25, 0.6089], ["S", "4f", 0.5054, 0.0032, 0.2201]], "relaxed_in": "r²SCAN+rVV10", "before_relaxation": {"source": "a calculated one from the Alexandria database", "space_group": "P2_1/m", "cell": {"a": 7.605, "b": 6.987, "c": 8.417, "beta": 111.45}, "sites": [["Li", "2e", 0.2148, 0.25, 0.0175], ["Ba", "2e", 0.248, 0.25, 0.474], ["Ta", "2e", 0.7672, 0.25, 0.8249], ["S", "2e", 0.9337, 0.25, 0.1079], ["S", "2e", 0.9679, 0.25, 0.6768], ["S", "4f", 0.4317, 0.0081, 0.2462]]}}, "values": {"formation_energy_eV_per_atom": -1.577, "energy_above_hull_meV_per_atom": 89, "cohesive_energy_eV_per_atom": 5.08, "band_gap_eV": 2.45, "gap_is_direct": false, "least_direct_gap_eV": 2.59, "density_g_per_cm3": 4.21, "volume_Å3_per_atom": 25.58, "magnetic_order": "none", "formation_energy_with_spin_orbit_eV_per_atom": -1.576, "band_gap_with_spin_orbit_eV": 2.44, "least_direct_gap_with_spin_orbit_eV": 2.58, "dimensions_of_bonding": 3, "is_polar": false, "nearest_neighbours_Å": {"Ta–S": 2.25, "Li–S": 2.56, "Ba–S": 3.1}, "neighbours": {"Li": "5 S (1 at 2.56, 2 at 2.66 and 2 at 2.95 Å) [1 more S at 3.54 Å]", "Ba": "9 S at 3.10 to 3.89 Å, 1 Ta at 3.77 Å and 1 Li at 3.90 Å", "Ta": "4 S (1 at 2.25, 2 at 2.27 and 1 at 2.28 Å) [TaS₄ tetrahedron, angles 100 to 116°]", "S1": "1 Ta at 2.25 Å, 1 Li at 2.56 Å and 1 Ba at 3.10 Å", "S2": "1 Ta at 2.28 Å and 4 Ba (1 at 3.13, 2 at 3.55 and 1 at 3.89 Å)", "S3": "1 Ta at 2.27 Å, 2 Li at 2.66 and 2.95 Å and 2 Ba at 3.23 and 3.33 Å"}, "shortest_distances_of_other_pairs_Å": {"Li–Ta": 3.4}, "lowest_mixture_of_other_formulas": [{"formula": "Ba3Ta2S8", "space_group": "P2/m", "share_of_atoms": 0.619, "formation_energy_eV_per_atom": -1.834, "structure_is_from": "the Materials Project"}, {"formula": "Li3TaS4", "space_group": "I-43m", "share_of_atoms": 0.381, "formation_energy_eV_per_atom": -1.393, "structure_is_by_analogy": true}], "energy_above_that_mixture_meV_per_atom": 89}, "notes_on_the_results": {"notes": ["The crystal's relaxation moved far from the starting structure.", "Through its 5 S, Li shares a face with 1 Ba, edges with 2 Li, 1 Ba and 1 Ta, and corners with 4 Ba and 3 Ta. Through its 9 S, Ba shares faces with 1 Li, 2 Ba and 1 Ta, edges with 1 Li, 2 Ba and 2 Ta, and corners with 4 Li, 4 Ba and 2 Ta. Through its 4 S, Ta shares a face with 1 Ba, edges with 1 Li and 2 Ba, and corners with 3 Li and 2 Ba.", "No moments survive from a start with parallel spins.", "The band gap is indirect, from the zone-boundary point k = (0.5, 0, −0.5) to Γ. The least direct gap lies at a point near k = (0.22, 0, −0.06). Here k is in the reciprocal axes of the conventional cell."], "on_the_method": {"known_error": "On compounds with a large volume per atom in our tests, it missed measured formation enthalpies by 0.06 eV per atom and volumes by 1.7% on average. Its competing phases and elements may have used any of our builds. Put on one zero, their energies agreed within 0.13 meV per atom in nine of ten, but about one magnetic run in fifty ended in another state."}}, "run_times": {"relaxation_and_ground_state": ["The learned potential PET-MAD, first guess at the structure, which DFT may not use (14 atoms): 17 s on 4 vCPUs (AMD EPYC).", "r²SCAN+rVV10 single point, 2 runs (14 atoms): 14 s (3×3×3 k-mesh) and 32 s (24 k-points, spin-polarised) on 4 vCPUs (Intel Xeon).", "r²SCAN+rVV10 single point (14 atoms, 120 k-points): 16 s on 16 vCPUs (Intel Xeon).", "r²SCAN+rVV10 relaxation, 2 runs (14 atoms, 24 k-points): 7 s (2 steps) and 14 s (10 steps) on 16 vCPUs (Intel Xeon).", "r²SCAN+rVV10 single point with band energies, 2 runs (14 atoms, 24 k-points): 10 s (bands at 37 k-points) and 17 s (bands at 85 k-points) on 16 vCPUs (Intel Xeon).", "r²SCAN+rVV10 single point with band energies, 2 runs (14 atoms, 24 k-points, bands at 10 k-points): 19 to 21 s each on 4 vCPUs (Intel Xeon).", "r²SCAN+rVV10+SOC single point with band energies (14 atoms, 3×3×3 k-mesh, bands at 14 k-points): 20 s on 16 vCPUs (Intel Xeon).", "Together these used 29 vCPU-minutes."]}}